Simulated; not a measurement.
{"formula": "Ca2Pt2Ga3Sn", "space_group": "Cm", "property": "plasma frequency and Fermi velocity", "method": {"name": "r²SCAN", "program": "The DFT code and BoltzTraP2 26.3.1", "known_error": "In our tests on 28 metals, its plasma frequencies missed the measured ones by 13% in the median and were mostly too high, most of all in the magnets Fe and FeSn, at 1.7 and 2.6 times the measured."}, "notes": ["BoltzTraP2 interpolated the bands from 2620 irreducible k-points. The sums over the Fermi surface are at 300 K, without spin–orbit coupling. The plasma frequency is Drude's, unscreened. All electrons are taken to have one mean free path λ, which isn't calculated. Correlations that make electrons heavier are left out."], "structure": {"cell": {"a": 10.451, "b": 4.306, "c": 7.087, "beta": 90.29}, "sites": [["Ca", "2a", 0, 0, 0], ["Ca", "2a", 0.145, 0, 0.5268], ["Pt", "2a", 0.2779, 0, 0.0144], ["Pt", "2a", 0.8579, 0, 0.531], ["Ga", "2a", 0.4244, 0, 0.7192], ["Ga", "2a", 0.7131, 0, 0.8275], ["Ga", "2a", 0.7211, 0, 0.2159], ["Sn", "2a", 0.4371, 0, 0.319]], "relaxed_in": "r²SCAN", "starting_structure": "a calculated one from the Open Quantum Materials Database"}, "values": {"plasma_frequency_eV": 4.58, "rms_fermi_velocity_1e5_m_per_s": 7.02, "resistivity_times_mean_free_path_1e-16_ohm_m2": 17.4, "lowest_plasma_frequency_eV": 3.86, "highest_plasma_frequency_eV": 5.52, "resistivity_times_mean_free_path_along_best_axis_1e-16_ohm_m2": 12.4, "resistivity_times_mean_free_path_along_worst_axis_1e-16_ohm_m2": 25.4}, "ground_state": {"method": "r²SCAN", "program": "dft", "energy_above_hull_meV_per_atom": 8, "magnetic_order": "none"}, "notes_on_the_results": {"notes": ["The plasma frequency is 5.52 eV along b, 4.19 at 9° from a and 3.86 at 9° from the normal to the ab plane, with a root mean square of 4.58. On their own k-mesh, these sums have 0.32 states per eV and atom at the Fermi level.", "The resistivity times λ is 12.4 × 10⁻¹⁶ Ω m² along b, 19.0 at 3° from a and 25.4 at 3° from the normal to the ab plane, with a harmonic mean of 17.4."]}, "run_times": {"this_property": ["r²SCAN single point with band energies, 8 runs (8 atoms, 288 k-points): from 16 s (bands at 148 k-points) to 51 s (bands at 1,310 k-points) on 16 vCPUs, summing to 4.3 min.", "BoltzTraP2, band interpolation and Boltzmann transport, 4 runs (8 atoms, 5 bands): from 6 s (148 irreducible k-points) to 33 s (2,620 irreducible k-points) on 4 vCPUs (Intel Xeon), summing to 57 s.", "Together these used 73 vCPU-minutes."]}}